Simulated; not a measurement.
{"material": "amorphous Ti₀.₆Ge₀.₄O₂ on GaN", "family": "amorphous insulators on GaN and silicon carbide", "design": {"channel": "GaN", "host": "Ti", "guest": "Ge", "share": 0.4, "nitrogen": 0}, "what": "one cell of amorphous Ti₀.₆Ge₀.₄O₂", "formula": "Ti21Ge14O70", "method": "Quenched from the melt with the learned potential PET-MAD, which also gave the vibrations, and relaxed with its cell in r²SCAN (our DFT code). The gap with vibrations is from one snapshot, so its difference from the gap at rest is noisy. A gap is at Γ. It passes over one filled level for every 20 anions, and up to as many empty ones that are spread over fewer than ten atoms. The optical permittivity is from r²SCAN in VASP.", "check_against_measurements": {"summary": "Barriers for holes were compared with 18 photoemission values from three groups, mostly of simple oxides on GaN. A change of insulator within one group's values was 0.63 eV off, against 1.03 eV for predicting no change, but among the metal oxides alone it was hardly better than predicting no change. Barriers for electrons failed the same check (1.6 eV off, no better than no change), and oxynitrides, the interface's own dipole and the other properties are unchecked.", "properties": {"barrier for holes": {"bar": "missed, with an error in a change of 0.63 eV, where 0.5 was allowed and predicting no change gives 1.03", "least_change_taken_as_resolved": "0.65 eV"}}, "failed": {"barrier for electrons": "an error in a change of 1.63 eV, against a bar of 0.50 and 1.60 for predicting no change"}}, "known_limit": "Against 12 measured cases on GaN and SiC, ten of this method's conduction edges were within about 0.8 eV, as often high as low. MgO's was about 3 eV too low, and that of an oxide of Al and Ti 1.5 eV too high. So a change in the barrier for electrons between insulators was no better than predicting none.", "caveats": ["By our own rule, a cell is partly crystallised if its cations' strongest Bragg peak is over half a perfect crystal's. Glassy ones have 0.15 to 0.4 of it, and some lie between.", "The hybrid's gaps of these glasses can miss those of real films by about 2 eV either way. Silica's is 9.9 eV against a measured 8.9 (Afanas'ev and Stesmans, 2000), and MgO's barriers on GaN are 2.3 eV for holes and 0.1 for electrons, against a measured 1.2 and 2.8 (Supardan and colleagues, 2019)."], "quench_ps": 15.3, "partly_crystallised": false, "density_g_cm3": 3.456, "optical_permittivity_zz": 3.633, "gap_ev": {"r2scan": 3.593, "hse06": 4.763, "dielectric_dependent_pbe0": 5.793, "dielectric_dependent_pbe0_with_vibrations": 5.648}, "cations": {"Ge": {"anions_around": 4.071, "median_bond_angstrom": 1.754}, "Ti": {"anions_around": 5.19, "median_bond_angstrom": 1.895}}, "largest_force_left_ev_angstrom": 0.03, "structure_from_learned_potential": {"lattice_angstrom": [[11.478, 0.0, 0.0], [0.0, 11.478, 0.0], [0.0, 0.0, 11.478]], "sites_fractional": [["Ti", 0.8871, 0.0642, 0.6922], ["O", 0.0755, 0.0783, 0.4065], ["Ti", 0.1605, 0.74, 0.2164], ["Ti", 0.5555, 0.8369, 0.5365], ["Ge", 0.3072, 0.6905, 0.4886], ["O", 0.5238, 0.9594, 0.6587], ["O", 0.787, 0.0869, 0.5691], ["Ti", 0.5547, 0.6802, 0.8049], ["Ti", 0.0555, 0.5724, 0.4098], ["O", 0.9784, 0.7429, 0.7631], ["Ti", 0.7819, 0.5468, 0.7817], ["O", 0.1618, 0.6056, 0.8943], ["O", 0.7461, 0.2464, 0.7966], ["O", 0.7248, 0.5205, 0.344], ["O", 0.1431, 0.4654, 0.3166], ["O", 0.4267, 0.197, 0.2805], ["O", 0.3048, 0.3412, 0.8681], ["Ge", 0.601, 0.2101, 0.8249], ["O", 0.2136, 0.801, 0.8372], ["O", 0.6567, 0.1653, 0.3704], ["O", 0.423, 0.0834, 0.4913], ["Ti", 0.1719, 0.4275, 0.8591], ["O", 0.3594, 0.1797, 0.0425], ["Ge", 0.3479, 0.933, 0.1834], ["Ge", 0.5283, 0.9537, 0.8155], ["O", 0.6091, 0.065, 0.8781], ["Ti", 0.9149, 0.7822, 0.3424], ["O", 0.0412, 0.3366, 0.833], ["O", 0.6332, 0.53, 0.7882], ["O", 0.1405, 0.8052, 0.0625], ["O", 0.2743, 0.7231, 0.633], ["O", 0.5454, 0.6334, 0.2675], ["O", 0.2435, 0.0469, 0.2044], ["O", 0.8964, 0.6335, 0.4412], ["Ge", 0.2618, 0.6481, 0.7683], ["O", 0.7266, 0.5813, 0.0938], ["O", 0.9332, 0.4573, 0.1577], ["Ti", 0.7319, 0.6087, 0.4978], ["Ge", 0.8564, 0.8164, 0.8262], ["O", 0.3683, 0.5569, 0.4462], ["O", 0.5581, 0.8245, 0.8824], ["O", 0.1441, 0.0265, 0.9303], ["Ge", 0.9952, 0.0288, 0.9643], ["Ge", 0.6937, 0.6298, 0.2345], ["O", 0.5447, 0.3044, 0.9316], ["Ti", 0.8924, 0.2983, 0.8667], ["O", 0.9712, 0.22, 0.6172], ["O", 0.2219, 0.5038, 0.7258], ["Ge", 0.8925, 0.3094, 0.1644], ["O", 0.9758, 0.2366, 0.2701], ["O", 0.1695, 0.2655, 0.4844], ["O", 0.9284, 0.116, 0.855], ["O", 0.8672, 0.4209, 0.7013], ["Ti", 0.6906, 0.3377, 0.3562], ["Ti", 0.9557, 0.7103, 0.5972], ["O", 0.2076, 0.2883, 0.2244], ["O", 0.3771, 0.4128, 0.0979], ["O", 0.8105, 0.6339, 0.6412], ["O", 0.3625, 0.9086, 0.0341], ["O", 0.0306, 0.8796, 0.2684], ["Ti", 0.1017, 0.3146, 0.3587], ["O", 0.0152, 0.6668, 0.2751], ["O", 0.7611, 0.7006, 0.8567], ["O", 0.4971, 0.1989, 0.7101], ["Ti", 0.2292, 0.453, 0.1521], ["Ge", 0.4006, 0.3154, 0.9815], ["O", 0.0185, 0.0105, 0.6435], ["O", 0.9463, 0.8804, 0.9384], ["O", 0.0687, 0.6104, 0.5684], ["O", 0.7824, 0.7524, 0.2574], ["O", 0.804, 0.9293, 0.7427], ["Ti", 0.2662, 0.9309, 0.9118], ["O", 0.4055, 0.6399, 0.8255], ["Ge", 0.3096, 0.183, 0.186], ["Ge", 0.9043, 0.3505, 0.5713], ["O", 0.6182, 0.961, 0.4387], ["Ge", 0.8679, 0.5431, 0.0496], ["O", 0.1494, 0.4269, 0.0267], ["Ti", 0.5125, 0.5294, 0.3909], ["O", 0.8906, 0.2641, 0.0202], ["O", 0.5395, 0.379, 0.3535], ["O", 0.9593, 0.6555, 0.0117], ["Ti", 0.9961, 0.034, 0.2735], ["O", 0.8446, 0.4654, 0.9174], ["O", 0.8481, 0.0015, 0.3327], ["Ti", 0.5053, 0.0851, 0.3572], ["O", 0.5953, 0.5366, 0.5264], ["O", 0.7748, 0.3368, 0.491], ["O", 0.9931, 0.412, 0.4595], ["O", 0.4788, 0.9731, 0.2478], ["O", 0.6789, 0.7486, 0.4701], ["O", 0.9782, 0.0588, 0.1111], ["O", 0.5616, 0.7363, 0.6636], ["Ge", 0.7426, 0.0497, 0.4322], ["O", 0.1824, 0.6912, 0.399], ["O", 0.2894, 0.8202, 0.2607], ["Ti", 0.4013, 0.0884, 0.6463], ["O", 0.7491, 0.3114, 0.2134], ["O", 0.2288, 0.6115, 0.164], ["O", 0.2428, 0.1033, 0.637], ["Ti", 0.1079, 0.1278, 0.557], ["O", 0.9428, 0.8318, 0.4967], ["O", 0.4234, 0.7933, 0.4684], ["Ti", 0.0766, 0.7348, 0.9394], ["O", 0.3769, 0.9993, 0.8108]]}, "structure_after_r2scan": {"lattice_angstrom": [[11.355, -0.077, 0.052], [-0.077, 11.764, -0.061], [0.052, -0.061, 11.302]], "sites_fractional": [["Ti", 0.8809, 0.0652, 0.6973], ["O", 0.0798, 0.0702, 0.4084], ["Ti", 0.17, 0.7302, 0.2175], ["Ti", 0.5601, 0.8379, 0.532], ["Ge", 0.3117, 0.6899, 0.4904], ["O", 0.5336, 0.96, 0.6518], ["O", 0.7745, 0.0879, 0.577], ["Ti", 0.5594, 0.6892, 0.8088], ["Ti", 0.0592, 0.5706, 0.413], ["O", 0.9746, 0.7487, 0.7661], ["Ti", 0.7795, 0.5475, 0.7845], ["O", 0.1557, 0.6061, 0.889], ["O", 0.7523, 0.2438, 0.7896], ["O", 0.7171, 0.5185, 0.3467], ["O", 0.1491, 0.469, 0.3158], ["O", 0.4238, 0.1949, 0.2834], ["O", 0.3061, 0.3394, 0.8651], ["Ge", 0.6047, 0.209, 0.8173], ["O", 0.211, 0.7997, 0.8385], ["O", 0.6494, 0.1664, 0.3762], ["O", 0.4147, 0.0667, 0.486], ["Ti", 0.1773, 0.4296, 0.8555], ["O", 0.363, 0.1834, 0.0391], ["Ge", 0.3398, 0.9384, 0.1789], ["Ge", 0.5373, 0.9561, 0.8095], ["O", 0.6111, 0.07, 0.8752], ["Ti", 0.9169, 0.7697, 0.3399], ["O", 0.0441, 0.3406, 0.8281], ["O", 0.6298, 0.5357, 0.7897], ["O", 0.1351, 0.7915, 0.0683], ["O", 0.2788, 0.7247, 0.6363], ["O", 0.5386, 0.6283, 0.2719], ["O", 0.2383, 0.052, 0.199], ["O", 0.8986, 0.6268, 0.4413], ["Ge", 0.2658, 0.6504, 0.7718], ["O", 0.7197, 0.5725, 0.0931], ["O", 0.9307, 0.4582, 0.1613], ["Ti", 0.7307, 0.6093, 0.4996], ["Ge", 0.8505, 0.8192, 0.8314], ["O", 0.3662, 0.5554, 0.4541], ["O", 0.5654, 0.834, 0.8833], ["O", 0.1417, 0.0208, 0.9268], ["Ge", 0.9921, 0.0276, 0.9653], ["Ge", 0.6875, 0.6236, 0.2349], ["O", 0.5504, 0.3045, 0.9243], ["Ti", 0.8942, 0.3028, 0.866], ["O", 0.9673, 0.2209, 0.6151], ["O", 0.2374, 0.5059, 0.7262], ["Ge", 0.8923, 0.3121, 0.1674], ["O", 0.978, 0.2462, 0.2742], ["O", 0.1674, 0.2627, 0.4812], ["O", 0.9278, 0.1149, 0.8577], ["O", 0.866, 0.4236, 0.7021], ["Ti", 0.6835, 0.3329, 0.3595], ["Ti", 0.9566, 0.709, 0.5998], ["O", 0.2124, 0.2936, 0.2208], ["O", 0.3866, 0.4131, 0.094], ["O", 0.8107, 0.6335, 0.6444], ["O", 0.3547, 0.9086, 0.0287], ["O", 0.0206, 0.8758, 0.2688], ["Ti", 0.1045, 0.3211, 0.3564], ["O", 0.0212, 0.6608, 0.2728], ["O", 0.7557, 0.7023, 0.8587], ["O", 0.5002, 0.195, 0.7016], ["Ti", 0.2398, 0.4561, 0.1516], ["Ge", 0.4056, 0.3153, 0.9769], ["O", 0.0132, 0.0151, 0.6435], ["O", 0.9392, 0.8818, 0.9465], ["O", 0.0708, 0.6107, 0.574], ["O", 0.7832, 0.7407, 0.2539], ["O", 0.7997, 0.9288, 0.7465], ["Ti", 0.2659, 0.9322, 0.901], ["O", 0.4075, 0.6514, 0.8362], ["Ge", 0.309, 0.185, 0.1839], ["Ge", 0.9043, 0.3503, 0.5723], ["O", 0.6195, 0.9581, 0.4284], ["Ge", 0.8644, 0.5388, 0.052], ["O", 0.1559, 0.4344, 0.0262], ["Ti", 0.5111, 0.5245, 0.397], ["O", 0.8967, 0.2671, 0.0211], ["O", 0.532, 0.3762, 0.3618], ["O", 0.9518, 0.6514, 0.0082], ["Ti", 0.9973, 0.0268, 0.2753], ["O", 0.8404, 0.461, 0.9188], ["O", 0.8466, 0.0199, 0.3332], ["Ti", 0.5011, 0.0815, 0.3532], ["O", 0.5938, 0.5392, 0.5345], ["O", 0.7742, 0.3366, 0.4906], ["O", 0.9971, 0.4148, 0.4631], ["O", 0.4758, 0.9767, 0.2371], ["O", 0.6839, 0.748, 0.4705], ["O", 0.9801, 0.0615, 0.1136], ["O", 0.5619, 0.7412, 0.665], ["Ge", 0.7379, 0.055, 0.435], ["O", 0.1865, 0.6895, 0.3999], ["O", 0.2828, 0.8316, 0.2634], ["Ti", 0.3996, 0.0849, 0.644], ["O", 0.746, 0.3097, 0.2145], ["O", 0.2509, 0.6113, 0.1664], ["O", 0.2414, 0.1068, 0.6407], ["Ti", 0.1056, 0.1292, 0.5563], ["O", 0.9416, 0.8241, 0.4959], ["O", 0.427, 0.7909, 0.4642], ["Ti", 0.0718, 0.7319, 0.9386], ["O", 0.3821, 0.9973, 0.8022]]}, "run_times": ["r²SCAN and HSE06 on the channel's crystal in our DFT code (4 atoms): 11 s on 16 vCPUs (Intel Xeon).", "melt, quench and vibrations of the glass with PET-MAD, 6 runs (105 atoms): 1,888 to 2,292 s each on 4 vCPUs (AMD EPYC).", "r²SCAN relaxation of the glass in our DFT code, 6 runs (105 atoms): 163 to 594 s each on 16 vCPUs (AMD EPYC, Intel Xeon).", "levels of the glass in our DFT code, once with HSE06 and twice with dielectric-dependent PBE0, 6 runs (105 atoms): 386 to 1,176 s each on 16 vCPUs (AMD EPYC, Intel Xeon).", "melt and quench of the insulator on the channel with PET-MAD, 10 runs (291 atoms): 1,417 to 1,939 s each on 16 vCPUs (AMD EPYC).", "r²SCAN relaxation of the stack in our DFT code, 10 runs (381 atoms): 364 to 1,526 s each on 16 vCPUs (AMD EPYC, Intel Xeon)."]}